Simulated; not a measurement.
{"formula": "Ca2NbWO6", "space_group": "P2_1/c", "property": "a calculation that gave no result", "of": {"calculation": "magnetocrystalline anisotropy", "settings": {"functional": "r2SCAN", "self-consistent": false}}, "method": {"name": "magnetocrystalline anisotropy, for the crystal as relaxed in r²SCAN+U (U = 3 eV on W)", "program": "dft"}, "notes": ["The remaining notes are on the crystal's structure and ground state.", "The gap in r²SCAN+U may be too narrow, but a U on Mo or W can also open a gap in a crystal that is really a metal.", "The magnetic orders were compared without spin–orbit coupling, which is strong on W, and can change which is lowest.", "r²SCAN+U can choose the wrong magnetic order, or give one to a crystal that really has none."], "caution": "The crystal's structure or ground state is in some doubt; see the notes after the results.", "structure": {"cell": {"a": 5.48, "b": 5.682, "c": 9.602, "beta": 125.04}, "sites": [["Ca", "4e", 0.2401, 0.0526, 0.7523], ["Nb", "2a", 0, 0, 0], ["W", "2d", 0.5, 0, 0.5], ["O", "4e", 0.1364, 0.2109, 0.4452], ["O", "4e", 0.2485, 0.6935, 0.4538], ["O", "4e", 0.3403, 0.0368, 0.243]], "relaxed_in": "r²SCAN+U (U = 3 eV on W)", "starting_structure": "a guess, made by putting other elements into a known structure and scaling its cell"}, "ground_state": {"method": "r²SCAN+U", "program": "dft", "energy_above_hull_meV_per_atom": 63, "magnetic_order": "antiferromagnetic"}, "notes_on_the_results": {"notes": ["The anisotropy is not settled, since second variation couldn't be solved, and self-consistent runs alone aren't made for an order of so low a symmetry. The finest k-mesh has 75 points, with a smearing of 0.05 eV.", "The remaining notes are on the crystal's structure and ground state.", "The lowest calculated mixture of competing phases rests on the fitted energy of W, with which that metal's compounds are usually off by 0.1 eV for each of its atoms, and seldom by over 0.3. Alloys and other metal-rich compounds of W are left out in r²SCAN+U, and one of them might lower the mixture.", "In rougher runs, whose k-points may differ, another magnetic order lies only 0.1 meV per W above the one that is given, and has a gap in r²SCAN+U that is about 0.4 eV wider.", "A non-collinear magnetic order, of which none was calculated, is likely to be lower."]}, "run_times": {"this_calculation": ["r²SCAN single point with force-theorem magnetic anisotropy, stopped by an error (20 atoms, 40 k-points, spin-polarised): 37 s on 16 vCPUs (AMD EPYC).", "r²SCAN single point, 2 runs (20 atoms, spin-polarised): 19 s (40 k-points) and 37 s (75 k-points) on 16 vCPUs (AMD EPYC).", "pymatgen, Ewald sums of magnetic dipoles: 2 s on 4 vCPUs (AMD EPYC).", "Together these used 25 vCPU-minutes."]}}